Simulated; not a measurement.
{"step": "Rh(hfac)(CO)2* → Rh(CO)2* + hfac*", "covered_by": "CH3*, 4 in the cell, or 2.5 a nm²", "abbreviations": {"hfac": "hexafluoroacetylacetonate, C5HO2F6"}, "face": "Rh(111)", "about": "Part of a network of reactions for the thermal atomic layer deposition of Rh on itself. The slab was cut from the crystal at rev-vdW-DF2's lattice (a = 3.811 Å), and is 6.6 Å thick, with its lowest 50% of atoms held. In rev-vdW-DF2's tests of this slab with Cl, CO and an adatom, a finer k-mesh than the energies' moved an energy of adsorption by up to 0.01 eV (0.6%), a wider cell (where the site was the same) by 0.04 eV (2.1%), and more held layers by 0.06 eV (3.0%), where the percentages are of those energies' mean size. The clean slab has no moment in rev-vdW-DF2, but r²SCAN+rVV10 has a magnetic state that is 3 meV an atom lower, which isn't used.", "method": "Plane-wave PAW DFT in our DFT code. rev-vdW-DF2 made the structures and vibrations, from starts that learned potentials proposed, and r²SCAN+rVV10, optB88-vdW and RPBE are single points on those structures. optB88-vdW is close kin to rev-vdW-DF2, so their agreement shows little. RPBE has no dispersion, so it binds large fragments too weakly, to the slab and to each other. A star marks what is adsorbed. Energies are electronic, with no zero-point energy unless they say so. PET-MAD ran with D3 dispersion. The slab is Rh100, with its lowest 50 atoms held, in a cell of 1.57 nm² by 25 Å, with a dipole correction. Its k-mesh is 2×2 shifted for structures and 3×3 for energies, which are extrapolated from a Gaussian smearing of 0.2 eV. Each energy had a search for lower electronic states. rev-vdW-DF2's also tested for a magnet, and the other methods have spin only where it found one. In a bond or a structure the slab's atoms are marked (s) and the layer's (l), and z is from the slab's highest atom under the layer alone. Atoms count as bonded within 1.22 times the sum of their covalent radii plus 0.1 Å, and hollows of different stacking aren't told apart. Wavenumbers are with the slab held still, so by the reduced mass the stretch of a bond to one of its atoms is too low, by up to about half where that atom is much the lighter. The layer is held still too, so the stretch of a heavy atom's bond to one of its light atoms can be several times too low. The layer's copies are spectators, and whatever the equation names is added to them. Every structure has that same count, which stay whole on the slab but are arranged anew, and its energy is taken against the layer alone, as its own search arranged it, which needn't be the lowest way. What is added can squeeze the spectators into the rest of a small cell, which can cost more than on a wide face at this coverage. Only a metal atom that is added, bare or in a complex, may bond to spectators, and not if one of its ligands is their like. Any other bond to one counts as another species, and so as another step. Whether such a layer would form, or last at a process's temperature, isn't tested here. Each reactant and product is at its lowest found, in a cell of its own with the whole layer. But Rh(hfac)(CO)2* was sought by landing the free molecule, so a lower form may lie behind a barrier. A path may pass through such a form, and the values still count from the given one.", "the_layer_alone_in_rev-vdW-DF2": {"copies_by_their_bonds": {"C to 3 Rh": 4}}, "search": "The learned potential PET-MAD began 32 scans, tried tops in 80 further arrangements of the spectators, and refined the lowest. DFT tried 1 of its lowest paths, and a lower one may exist. Moves between sites, of the spectators too, are taken to be faster than the step.", "known_errors": ["Against 15 barriers of small molecules on Ru, Rh, Ir and NiAl, derived from measurements (three are those of functionals that match molecular beams, one of them RPBE), the mean absolute error was 0.41 eV (46% of the mean size) in rev-vdW-DF2, 0.50 (55%) in r²SCAN+rVV10, 0.35 (39%) in optB88-vdW and 0.16 (18%) in RPBE. On average rev-vdW-DF2 put the 7 from the gas 0.56 eV (77%) too low, the 5 splittings on the surface 0.29 eV (31%) too low and the 3 recombinations 0.28 eV (22%) too high. In rev-vdW-DF2, 29 differences between them of over 0.2 eV (0.87 on average) were 58% off, and 86% had the right sign. So rev-vdW-DF2 missed our pass mark (0.2 eV and 25%, with differences under 50% off and 85% right in sign). RPBE met it. Trends between faces are barely tested. No measured case had a halogen, a precursor or a large ligand, or was on Mo or a silicide.", "In all 26 whole reactions that were checked against tabulated enthalpies (of metal halides, carbonyls and RuO₄), all four methods put the way from the gaseous precursor to the film too far uphill, by a mean 1.6 to 1.9 eV a molecule (47% to 57% of the mean size). Their spread doesn't show this error, and how it's shared among the steps is unknown.", "That check is of clean faces. Among spectators only two values were checked, water's binding among O on Ru and CO's barrier to burning among O on Rh (with 0.44 of a layer, against the measured 0.5), and the mean absolute error was 0.18 eV (20% of the mean size) in rev-vdW-DF2, 0.33 (37%) in r²SCAN+rVV10, 0.18 (21%) in optB88-vdW and 0.27 (30%) in RPBE. These are too few for a pass.", "A lower arrangement may exist. A fragment that is no step's reactant has seldom had such a start.", "Of 161 random states and tops on covered faces, a search twice as long from another seed found one lower by over 0.1 eV for 29 (18%), by 1.12 eV at most, and only a higher one for 25. It found one for 1 of the 2 that had none.", "In 14 random cases with no spin in the narrower cells, VASP's r²SCAN+rVV10 gave the saddles' heights over their two ends within 0.008 eV of this program's on average (1.0% of their mean size), and 0.04 eV at worst."], "outcome": "The top is a saddle that was converged on DFT's forces, with a negative curvature along its mode. DFT relaxations from its two sides gave the structures before and after it. Those could stop at 0.05 eV/Å, so either may be a shelf and no true minimum.", "top_above_the_reactants_eV": {"covered": {"rev-vdW-DF2": 0.98, "r²SCAN+rVV10": 1.12, "optB88-vdW": 0.87, "RPBE": 0.65, "range": "0.47 eV, 52% of their mean size (0.25 eV without RPBE)"}, "clean": {"rev-vdW-DF2": 0.87, "r²SCAN+rVV10": 0.89, "optB88-vdW": 0.9, "RPBE": 0.88}}, "top_above_the_free_molecule_eV": {"covered": {"rev-vdW-DF2": -2.48, "r²SCAN+rVV10": -3.15, "optB88-vdW": -2.8, "RPBE": 0.22, "range": "3.37 eV, 156% of their mean size (0.67 eV without RPBE)", "signs": "differ, but only by RPBE's"}, "clean": {"rev-vdW-DF2": -2.52, "r²SCAN+rVV10": -3.37, "optB88-vdW": -2.52, "RPBE": 0.47}}, "rise_of_the_top_from_the_clean_face_eV": {"rev-vdW-DF2": 0.03, "r²SCAN+rVV10": 0.22, "optB88-vdW": -0.28, "RPBE": -0.26, "range": "0.50 eV, 253% of their mean size (0.50 eV without RPBE)", "signs": "differ"}, "entrance": "PET-MAD pressed the molecule through the layer onto the slab and lifted it off in several ways, and DFT relaxed only the highest point of the lowest one or two, with the height of its centre held and springs that keep its bonds from stretching far, which can raise it. A point whose layer then moved by over 0.8 Å is passed over, so the easiest way in may be lower. It lay 3.6 Å from the slab, and at -0.67 eV against the free molecule in rev-vdW-DF2. So no clear barrier over the gas was seen, but the potential may hide one further in.", "rates": {"about": "By transition-state theory, at kT/h over the highest in free energy of the top and the two sides, with no tunnelling, diffusion or count of equivalent paths. Where two fragments meet, a constant is per site, and is to be multiplied by both coverages. The adsorbate's atoms vibrate harmonically on a rigid slab, with imaginary modes and those under 50 cm⁻¹ raised to that, which understates the entropy of what is loosely bound. They leave out the layer's own vibrations and the entropy of its arrangements. The products apart have no energy here, so no rise to them is counted.", "°C": [200, 300, 400], "forward": {"rev-vdW-DF2_zero_point_change_to_the_top_eV": -0.03, "rev-vdW-DF2_prefactor_over_the_top_at_300_°C_per_s": "4.1e+13", "log10_rate_constant_per_s": {"rev-vdW-DF2": [3.5, 5.3, 6.6], "r²SCAN+rVV10": [2.0, 4.1, 5.5], "optB88-vdW": [4.7, 6.3, 7.4], "RPBE": [6.9, 8.1, 9.0], "range": [4.9, 4.0, 3.5], "range_without_RPBE": [2.7, 2.2, 1.9]}}, "from_the_gas": {"about": "Of an ideal gas that is trapped at every collision, and then either leaves or takes this step, on 15 sites a nm². It assumes a free way to where the path begins, which may be a ready hole in the layer, so the real chance may be orders of magnitude lower.", "collisions_per_site_and_s_at_10_Pa": [4200.0, 3800.0, 3500.0], "log10_chance_per_collision_if_the_way_in_is_free": {"rev-vdW-DF2": [0.0, 0.0, 0.0], "r²SCAN+rVV10": [0.0, 0.0, 0.0], "optB88-vdW": [0.0, 0.0, 0.0], "RPBE": [-8.1, -7.7, -7.4], "range": [8.1, 7.7, 7.4], "range_without_RPBE": [0.0, 0.0, 0.0]}}}, "in_rev-vdW-DF2": {"apart": {"Rh(hfac)(CO)2*": "Rh to 3 Rh; C to 1 Rh (×5); O to 1 Rh"}, "along_the_path": {"before": {"eV_against_the_top_on_the_structures_mesh": -0.56, "parting_Rh1–O11_Å": 2.14, "bonded": "Rh to 3 Rh; C to 1 Rh (×4); O to 1 Rh (×2)"}, "top": {"eV_against_the_top_on_the_structures_mesh": 0.0, "parting_Rh1–O11_Å": 3.15, "bonded": "Rh to 3 Rh; C to 1 Rh (×4); O to 1 Rh; O to 2 Rh"}, "after": {"eV_against_the_top_on_the_structures_mesh": -0.24, "parting_Rh1–O11_Å": 3.86, "bonded": "Rh to 3 Rh; C to 1 Rh (×4); O to 1 Rh; O to 2 Rh"}}, "at_the_top": {"bonds_to_the_slab_Å": {"Rh1–Rh(s)": [2.52, 2.68, 2.99], "C2–Rh(s)": [2.0], "O6–Rh(s)": [2.09], "C7–Rh(s)": [2.17], "C8–Rh(s)": [2.19], "C10–Rh(s)": [2.1], "O11–Rh(s)": [2.12, 2.35]}, "own_bonds_Å": {"Rh1–C2": 1.97, "C2–O3": 1.18, "Rh1–C4": 1.86, "C4–O5": 1.16, "O6–C7": 1.33, "C7–C8": 1.45, "C8–C10": 1.48, "C10–O11": 1.37, "C10–C12": 1.53, "C12–F13": 1.35, "C12–F14": 1.36, "C12–F15": 1.35, "C7–C16": 1.54, "C16–F17": 1.36, "C16–F18": 1.35, "C16–F19": 1.35}, "bader_charge_e": -1.29, "bader_charges_e": {"Rh1": 0.31, "C2": 0.82, "O3": -1.08, "C4": 0.92, "O5": -1.11, "O6": -1.0, "C7": 0.62, "C8": -0.09, "C10": 0.52, "O11": -0.95, "C12": 1.73, "F13": -0.61, "F14": -0.64, "F15": -0.64, "C16": 1.73, "F17": -0.64, "F18": -0.61, "F19": -0.64}, "work_function_eV": {"the_layer_alone": 4.51, "with_it": 5.43}, "wavenumbers_cm-1": "47i 36 46 48 55 58 60 64 75 82 88 101 151 152 188 202 206 227 229 297 298 303 348 359 361 363 409 410 440 449 459 472 488 508 545 559 612 638 680 725 768 787 891 965 1007 1057 1068 1082 1088 1156 1189 1200 1271 1387 1773 1956 3060", "to_the_nearest_spectators_Å": ["F14–H(l) 2.33", "F15–H(l) 2.49", "F14–H(l) 2.66"], "structure_Å": "Rh1 0.00 0.00 2.15; C2 1.93 0.33 1.97; O3 2.77 0.58 2.76; C4 -0.79 1.02 3.49; O5 -1.24 1.76 4.25; O6 -1.71 -2.82 1.98; C7 -1.44 -4.11 2.14; C8 -0.14 -4.76 2.09; H9 -0.12 -5.74 2.57; C10 1.21 -4.16 1.97; O11 1.36 -2.82 1.74; C12 2.15 -4.60 3.10; F13 1.79 -4.02 4.26; F14 2.12 -5.95 3.30; F15 3.44 -4.25 2.87; C16 -2.44 -4.80 3.08; F17 -3.73 -4.51 2.76; F18 -2.24 -4.36 4.35; F19 -2.33 -6.16 3.10; Rh(s) -1.15 -0.18 -0.09; Rh(s) 1.66 -0.16 0.05; Rh(s) 0.26 2.10 0.02; Rh(s) -2.41 -2.56 0.03; Rh(s) -1.12 -4.91 0.14; Rh(s) 1.60 -4.90 0.03; Rh(s) 0.27 -2.45 -0.04; Rh(s) 2.92 -2.53 0.02; H(l) 3.44 -7.42 2.05; H(l) 5.74 -5.12 2.45; H(l) 1.26 -8.32 2.45"}}, "run_times": ["a search for a fragment's layers with the learned potential PET-MAD (200 atoms): 8,396 s on 16 vCPUs (Intel Xeon).", "anneals by molecular dynamics, and relaxations with a learned potential, and not DFT (116 atoms): 115 s on one shared H100.", "relaxations with a learned potential, and not DFT (116 atoms): 1 s on one shared H100.", "rev-vdW-DF2 relaxation of a slab in our DFT code, 5 runs (116 atoms): 98 to 1,163 s each on 16 vCPUs (AMD EPYC, Intel Xeon).", "rev-vdW-DF2 single point on a slab in our DFT code, with a search for lower electronic states, 4 runs (116 to 135 atoms): 235 to 1,912 s each on 16 vCPUs (AMD EPYC, Intel Xeon).", "a search for a fragment's poses with the learned potential PET-MAD (119 atoms): 3,265 s on 16 vCPUs (Intel Xeon).", "a search for a step's saddles with the learned potential PET-MAD, 2 runs (119 to 135 atoms): 2,594 to 4,459 s each on 16 vCPUs (AMD EPYC).", "a search for a fragment's poses among spectators with the learned potential PET-MAD (135 atoms): 2,412 s on 16 vCPUs (Intel Xeon).", "rev-vdW-DF2 search for a saddle and its ends in our DFT code, with the learned potential PET-MAD choosing the steps (135 atoms): 1,058 s on 16 vCPUs (AMD EPYC).", "r²SCAN+rVV10 single point on a slab in our DFT code, with a search for lower electronic states, 2 runs (116 to 135 atoms): 924 to 2,014 s each on 16 vCPUs (Intel Xeon).", "optB88-vdW single point on a slab in our DFT code, with a search for lower electronic states, 2 runs (116 to 135 atoms): 123 to 125 s each on 16 vCPUs (AMD EPYC).", "RPBE single point on a slab in our DFT code, with a search for lower electronic states, 2 runs (116 to 135 atoms): 215 to 366 s each on 16 vCPUs (Intel Xeon).", "rev-vdW-DF2 force constants of an adsorbate by finite differences in our DFT code, 4 runs (135 atoms): 1,039 to 1,438 s each on 16 vCPUs (AMD EPYC, Intel Xeon)."]}